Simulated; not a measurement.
{"formula": "Cu5CrCl12", "space_group": "C2/m", "property": "magnetic ground state among collinear orders", "method": {"name": "r²SCAN+U+rVV10 (U = 3 eV on Cu and 1 eV on Cr)", "program": "dft", "known_error": "On oxides and halides with a U in our tests, it told rightly whether a magnet has a net moment or is an antiferromagnet in 158 of 184, missed measured ordered moments by 0.3 μB on average, and gave an order to 10 of 11 that really have none. Its competing phases and elements may have used any of our builds. Put on one zero, their energies agreed within 0.13 meV per atom in nine of ten, but about one magnetic run in fifty ended in another state."}, "notes": ["The moments are spins alone, and a site's is that within a sphere whose radius is about 0.4 of its atom's shortest bond.", "A label such as Cu1 counts that element's sites, in the structure's order.", "In our tests on five chlorides and bromides, the gap in r²SCAN with a U was up to 1.5 eV too narrow."], "caution": "Some of these results are doubtful; see the notes after them.", "structure": {"cell": {"a": 6.47, "b": 10.039, "c": 11.81, "beta": 102.99}, "sites": [["Cu", "2a", 0, 0, 0], ["Cu", "4g", 0, 0.3329, 0], ["Cu", "4h", 0, 0.1689, 0.5], ["Cr", "2d", 0, 0.5, 0.5], ["Cl", "4i", 0.1358, 0, 0.3938], ["Cl", "4i", 0.3299, 0, 0.8816], ["Cl", "8j", 0.0831, 0.3361, 0.3779], ["Cl", "8j", 0.1685, 0.1668, 0.1189]], "relaxed_in": "r²SCAN+U+rVV10 (U = 3 eV on Cu and 1 eV on Cr)", "starting_structure": "a calculated one from the Alexandria database"}, "values": {"magnetic_order": "antiferromagnetic", "kind_of_order_is_decided_in_this_method": true, "net_moment_μB_per_formula_unit": 0.0, "site_moments_μB": {"Cu1": [0.58, -0.58], "Cu2": [0.58, -0.58], "Cu3": [0.33, -0.33], "Cr": [2.71, -2.71], "Cl3": [0.04, -0.04], "Cl4": [0.16, -0.16]}, "list_of_orders": [{"order": "the ground state's order (spins opposed in none of the Cu1–Cu2 pairs at 3.35 Å, all of the Cu2–Cu2 pairs at 3.35 Å, all of the Cr–Cu1 pairs at 6.07 Å and half of the Cr–Cu2 pairs at 6.13 Å)", "energy_meV_per_magnetic_atom": -3.4}, {"order": "spins opposed in half of the Cu1–Cu2 pairs at 3.35 Å, none of the Cu2–Cu2 pairs at 3.35 Å, half of the Cr–Cu1 pairs at 6.07 Å and none of the Cr–Cu2 pairs at 6.13 Å", "energy_meV_per_magnetic_atom": -3.0}, {"order": "spins opposed in none of the Cu1–Cu2 pairs at 3.35 Å, all of the Cu2–Cu2 pairs at 3.35 Å, none of the Cr–Cu1 pairs at 6.07 Å and half of the Cr–Cu2 pairs at 6.13 Å", "energy_meV_per_magnetic_atom": -2.7}, {"order": "parallel spins", "energy_meV_per_magnetic_atom": 0}]}, "ground_state": {"method": "r²SCAN+U+rVV10", "program": "dft", "energy_above_hull_meV_per_atom": 15}, "notes_on_the_results": {"notes": ["By their coarse meshes of k-points, the list's energies can be several meV off.", "Spins are opposed in all of the Cu2–Cu2 pairs at 3.35 Å and in half at 3.64 Å. The spins form (111) layers 1.5 Å apart, three up and three down.", "This is the lowest state found from 16 collinear starts. The list's distances and energies, per magnetic atom, are from rougher runs with fewer k-points, on the structure relaxed from parallel spins. With the two compared states relaxed and with the full k-points, this state lies 3.6 meV per magnetic atom below parallel spins. The list leaves out further states, from −1.7 up. The atoms that count as magnetic here are 3/5 of the Cu and all of the Cr.", "In its magnetic order, a distortion shifts atoms by up to 0.01 Å, which is averaged out in the structure that is given.", "The electrons with a U may settle in several states, and this is the lowest that a search found in this cell."]}}